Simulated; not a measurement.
{"formula": "MgSc5Se8", "space_group": "F-43m", "property": "electric field gradients and quadrupole couplings", "method": {"name": "r²SCAN+rVV10", "program": "dft", "known_error": "In our tests on 74 crystals, 83 quadrupole couplings of various elements lay typically 10% from the measured ones, and within 25% four times in five, though small ones can be far off."}, "notes": ["The gradients are for atoms at rest. Vzz is the tensor's principal value of largest size. A coupling is the size of eQVzz/h, for the isotope's tabulated quadrupole moment Q (Stone, IAEA, INDC(NDS)-0833, 2021). A site's number counts its element's sites in the structure's order."], "caution": "Some of these results are doubtful; see the notes after them.", "structure": {"cell": {"a": 11.162}, "sites": [["Mg", "4a", 0, 0, 0], ["Sc", "4c", 0.25, 0.25, 0.25], ["Sc", "16e", 0.6275, 0.6275, 0.6275], ["Se", "16e", 0.3826, 0.3826, 0.3826], ["Se", "16e", 0.8683, 0.8683, 0.8683]], "relaxed_in": "r²SCAN+rVV10", "starting_structure": "a calculated one from the Alexandria database"}, "values": {"sites": {"Mg": {"Vzz_1e21_V_per_m2": 0.0}, "Sc1": {"Vzz_1e21_V_per_m2": 0.0}, "Sc2": {"Vzz_1e21_V_per_m2": 0.34, "asymmetry": 0.0, "Vzz_axis": "along ⟨111⟩", "isotope": "45Sc", "quadrupole_coupling_size_MHz": 1.78, "highest_NQR_line_MHz": 0.382}, "Se1": {"Vzz_1e21_V_per_m2": 1.48, "asymmetry": 0.0}, "Se2": {"Vzz_1e21_V_per_m2": 4.13, "asymmetry": 0.0}}}, "ground_state": {"method": "r²SCAN+rVV10", "program": "dft", "energy_above_hull_meV_per_atom": 78, "magnetic_order": "none"}, "notes_on_the_results": {"notes": ["At Se1 and Se2, a coarser mesh of k-points may change the gradient by up to a quarter, or by 0.04 × 10²¹ V/m² where it is small.", "The remaining notes are on the crystal's structure and ground state.", "The ground state's Fermi level lies about 0.4 eV above a gap of about 1.9 eV, with 1 electron between them for every 14 atoms."]}, "run_times": {"this_property": ["r²SCAN+rVV10 single point with electric field gradients (14 atoms, 8×8×8 k-mesh): 13 s on 16 vCPUs (Intel Xeon).", "r²SCAN+rVV10 single point with electric field gradients (14 atoms, 7×7×7 k-mesh): 46 s on 4 vCPUs (Intel Xeon).", "Together these used 6.5 vCPU-minutes."]}}